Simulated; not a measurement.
{"formula": "Pm2TbHoN4", "space_group": "P2/m", "property": "refractive index and optical absorption", "method": {"name": "r²SCAN by independent particles, moved to HSE06's gap, without excitons, local fields, phonons or spin–orbit coupling", "program": "our DFT code", "known_error": "We have no test with 4f electrons held in the core, and in our tests on 54 other crystals with direct gaps over 1.2 eV, it missed the refractive index measured below the gap by 3% on average."}, "notes": ["The onsets share the error of HSE06's gap. In our tests on six semiconductors with 4f electrons in the core, HSE06's gap was narrower than the measured one, mostly an edge of absorption, by 0.35 eV on average and by up to 0.6.", "The remaining notes are on the crystal's structure and ground state.", "Pm, Tb and Ho are calculated as trivalent, with their 4f electrons held in the core, so those moments and levels are left out. Their PAW files are pslibrary's, regenerated with an added f projector that was set by agreement with VASP."], "caution": "The crystal's structure or ground state is in some doubt; see the notes after the results.", "values": {"refractive_index_at_long_wavelengths": 3.42, "electronic_permittivity": 11.7, "refractive_index_at_589_nm": 2.79, "refractive_index_at_589_nm_by_polarisation": {"nearly perpendicular to the ab plane": 2.78, "at 7° from a": 2.79, "along b": 2.79}, "birefringence_at_long_wavelengths": 0.031, "birefringence_at_589_nm": 0.015, "abbe_number": null, "onset_of_direct_absorption_at_1_per_μm_eV": 0.87, "onset_above_band_gap_eV": 0.19, "onset_of_direct_absorption_at_10_per_μm_eV": 1.0, "direct_absorption_at_589_nm_per_μm": 23, "efficiency_of_an_ideal_solar_cell_0.5_μm_thick_by_direct_absorption_percent": 19.5}, "structure": {"cell": {"a": 6.118, "b": 3.532, "c": 6.124, "beta": 109.45}, "sites": [["Pm", "1a", 0, 0, 0], ["Pm", "1e", 0.5, 0.5, 0], ["Tb", "1f", 0, 0.5, 0.5], ["Ho", "1g", 0.5, 0, 0.5], ["N", "2m", 0.2485, 0, 0.7413], ["N", "2n", 0.2546, 0.5, 0.2596]], "relaxed_in": "r²SCAN", "starting_structure": "a calculated one from the Alexandria database"}, "ground_state": {"method": "r²SCAN", "program": "our DFT code", "energy_above_hull_meV_per_atom": 18, "magnetic_order_without_4f_moments": "none"}, "notes_on_the_results": {"notes": ["Every transition is moved up by 0.47 eV, which makes the least direct gap 0.68 eV, as in HSE06. That is also its band gap.", "The transition across r²SCAN's least direct gap, at Γ, is weak: its Kane energy 2|p|²/m is 0.02 eV, as a mean over polarisations. That is summed over the 3 transitions within about 0.03 eV of the lowest. The first transition at that point whose mean Kane energy is 1 eV or more lies 0.26 eV higher.", "The polarisations' onsets lie close together: their spread, from where one reaches 1 per μm to where all do, is 0.02 eV.", "Up to 8 eV, the mean ε₂, smoothed by 0.1 eV, has a peak of 8.5 at 1.2 eV.", "Light of 589 nm lies above the direct gap, so the index there is the real part of a complex one, which we haven't tested and which can change fast with the wavelength. The mean index doesn't rise from 656 nm to 486, where it is 2.89 and 2.65, so it has no Abbe number.", "Sunlight (AM1.5G) offers 61.1 mA/cm² above the band gap of 0.68 eV, of which a film 500 nm thick on a mirror, with no reflection at its front, absorbs 52.9. With only the radiative loss of a perfect absorber with that gap, a film's efficiency would be 19.5%. That is as uncertain as the absorption near the edge.", "The shift exceeds the gap that it corrects, so the strength of the absorption near the edge is uncertain. The 4f electrons of Pm, Tb and Ho are held in the core, so every transition from or to them is missing, and the real crystal can absorb light below these onsets.", "The remaining notes are on the crystal's structure and ground state.", "In r²SCAN, a gap as narrow as this crystal's is often half the real one, or less."]}, "run_times": {"this_property": ["Our DFT code, HSE06 single point with band energies, 2 runs (8 atoms, 128 k-points): 6.6 min (bands at 4 k-points) and 8.1 min (bands at 5 k-points) on 16 vCPUs (Intel Xeon).", "Our DFT code, r²SCAN single point with independent-particle optics (8 atoms, 250 k-points, 79 bands, k·p interpolation between the k-points): 93 s on 4 vCPUs (Intel Xeon).", "Our DFT code, r²SCAN single point with independent-particle optics (8 atoms, 250 k-points, 1 k-point for the optics, 31 empty bands): 22 s on 4 vCPUs (Intel Xeon).", "Together these used 4.0 vCPU-hours."]}}